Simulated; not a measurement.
{"property": "binding of a point defect to a dislocation", "host": "GaP", "host_structure": "zinc-blende", "dislocation": "Lomer edge dislocation", "burgers_vector": "1/2⟨110⟩, 3.86 Å long", "line": "⟨110⟩", "glide_plane": "{001}", "core": "Ga core", "form": "5/7 ring (rings as seen along the line)", "defect": "As in place of Ga", "series": ["Substitutes for Ga, and its vacancy, at the Lomer edge dislocation (Ga core) in GaP, by defect", "As in place of Ga at the dislocations of GaP, by dislocation"], "definition": "The defect's energy in the perfect crystal less that at its best place found at the core, each over the same cell without it, so that a positive value means attraction. The defect is defined by the atoms added and removed, and may take any shape. The main value has the Fermi level at the middle of each method's own gap, and on each side the charge that HSE06 makes stable there, among those found. The cores' own bands keep their filling.", "cell": "A periodic cell of 560 atoms, 15.4 Å long along the line, has two straight dislocations of opposite sign. Each lies 19 Å from the nearest other, and the cell was strained to cancel its mean stress, except along the line. The two cores are chemically unlike, and can carry opposite charges, which shifts each one's electrostatic potential. One dislocation takes the defect.", "method": "Plane-wave PAW DFT in our DFT code, at 0 K, with no vibrations or spin–orbit coupling. Every run has a cutoff of 330 eV (the middle of its fade, and below the program's default for many elements) and Gaussian smearing of 0.01 eV. r²SCAN relaxed the structures, at its own lattice. The values in HSE06 and a dielectric-dependent r²SCAN hybrid (10.7% exact exchange, which is 1/ε∞ in r²SCAN) are single points on those. Each supercell's energy follows our DFT code's search for lower electronic states, magnetic ones included. The reference is a perfect supercell of 576 atoms with the same length along the line. Forces are under 0.02 eV/Å, at the k-point (¼, ¼, ¼). Charged cells have Kumagai and Oba's correction, with r²SCAN's static permittivity (a mean of 11.4), and the two cells are aligned by the potential at the atoms farthest from the cores. A charge counts only where our own test finds its carriers bound to the defect, and not spread through the cell or along a core. A carrier that only a hybrid's own relaxation would trap is missed.", "search": "At the core the learned potential PET-MAD made 54 relaxations, from unlike sites and from random leaps. At each charge of the main search another learned potential relaxed 34 starts. DFT relaxed 17 structures: the lowest of those and some sites picked for their strain or bonding, and at other charges its own lowest and some with a bond opened. The perfect crystal was searched likewise, with 13 in DFT.", "known_errors": "This kind of calculation missed its small check against measurements. In Si, r²SCAN binds neutral O 44% and neutral B 90% more strongly than measured, and neutral Au 53% more weakly, though measurements average over sites. A weaker check of sites, mostly against images of nitride alloys, passed with 9 of 10: in eight cases in GaN, AlN and diamond (four from one experiment) r²SCAN puts the solute on the observed side of the core, as its size alone would, and in GaN it picks the dislocation that gathers more Al, but not the one that gathers more Mg. Binding energies in other hosts, and the charge levels, are unchecked. In 15 repeats, a cell with 1.8 times the atoms changed r²SCAN's binding by 0.025 eV (3%) on average, and by up to 0.08 eV (20%) for a charged dopant in GaAs. In 5, a longer line changed it by 0.016 eV (1%) on average. In 29 random cases, two searches from different seeds, one twice as wide and neither with exchanges of atoms, gave main values within 0.05 eV in 25. For a vacancy and an interstitial in SiC they differed by 0.6 and 0.7 eV (19 and 66%). In 6 cases the energy at some charge differed by over 0.1 eV, so the other charges and the levels are less sure. On 67 bindings in 14 semiconductors, r²SCAN in VASP differed by 0.024 eV (2%) on average, and at most by 0.18 eV (43%), for Cu in InP. That leaves out five in which VASP ended in another spin state, and those in which it gave no value. In 58 tests of r²SCAN, PBEsol and RPBE on small cells, these settings gave forces within 0.5% of those at 600 eV with the default cores.", "doubts": ["A charged defect's binding here includes the electrostatic potential of a charged line, which depends on the distance to the other core, and in a real crystal on its screening.", "Some of these results are doubtful; see the notes after them."], "charge": {"at_the_core": 2, "in_the_perfect_crystal": 1}, "binding_energy_eV": {"r²SCAN": 1.96, "HSE06": 2.21, "dielectric-dependent r²SCAN hybrid": 2.11}, "agreement": "All find attraction. They span 0.25 eV, or 12% of their mean size.", "by_charge": {"+2": {"r²SCAN at the core": "3 P + 1 Ga at 2.32–2.66 Å, 0.0 μB", "r²SCAN in the perfect crystal": "4 P at 2.36 Å, 0.0 μB", "binding_eV": {"r²SCAN": 2.45, "HSE06": 2.53}}, "+1": {"r²SCAN at the core": "3 P at 2.36 Å, 1.0 μB", "r²SCAN in the perfect crystal": "4 P at 2.44–2.45 Å, 1.0 μB", "binding_eV": {"r²SCAN": 1.29}}, "0": {"r²SCAN at the core": "3 P at 2.36–2.37 Å, 0.0 μB", "r²SCAN in the perfect crystal": "4 P at 2.50–2.52 Å, 0.0 μB", "binding_eV": {"r²SCAN": 1.66, "HSE06": 1.76}}, "−1": {"r²SCAN at the core": "not calculated", "r²SCAN in the perfect crystal": "4 P at 2.47–2.78 Å, 1.0 μB"}, "−2": {"r²SCAN at the core": "leaves electrons in a band", "r²SCAN in the perfect crystal": "4 P at 2.45–3.04 Å, 0.0 μB, and metastable, as freeing carriers to a band gains 0.09 eV"}}, "charge_levels": {"about": "Transitions between the charges that count, in eV above the perfect crystal's valence edge, so with no shallow, hydrogen-like ones. HSE06 has only the charges that r²SCAN makes stable in or near its gap, at the core or in the crystal. The core's are given only within the window in which the clean core stays neutral, as judged by the clean array's bands and by opening a bond to trap two carriers.", "r²SCAN": {"crystal's_gap": 1.85, "in_the_perfect_crystal": {"+2/+1": 0.43, "+1/0": 0.87}, "window": [0.34, 1.14], "at_the_core": {"+2/0": 1.04}, "binding_eV_with_the_Fermi_level_at_the_window's_ends": [2.45, 1.66]}, "HSE06": {"crystal's_gap": 2.23, "in_the_perfect_crystal": {"+2/+1": 0.8, "+1/0": 1.19, "0/−1": 2.19}, "window": [0.5, 1.59], "at_the_core": {"+2/0": 1.37}, "binding_eV_with_the_Fermi_level_at_the_window's_ends": [2.53, 1.76]}}, "by_place": {"about": "r²SCAN's binding at each unlike place that it relaxed, with the charge 0 there and in the perfect crystal. It leaves out 4 where the defect didn't hold that charge or the other dislocation changed, which may be lower. ", "columns": ["x from the core's middle (Å)", "y", "the clean site's volume (% over the crystal's)", "nearest atoms", "binding (eV)"], "rows": [[2.6, 1.2, 10.5, "3 P at 2.36–2.37 Å", 1.66], [0.0, 3.8, 11.0, "4 P at 2.51–2.70 Å", 0.65], [-9.6, 6.9, 0.0, "4 P at 2.39–2.62 Å", 0.28, "between the dislocations"]]}, "structures_in_r²SCAN": {"about": "Of the main states. Atoms are given in Å from the guest, with z along the line, and at the core y normal to {001}. The crystal's nearest neighbours are 2.36 Å apart. A Löwdin charge depends on its basis, and suits only a comparison of the two places.", "clean_core": {"period_ang": 3.86, "in_7.71_ang_of_line": {"rings_of_3_4_5_or_7_atoms": {"5": 4, "7": 4}, "atoms_without_their_four_usual_neighbours": {"Ga bonded to 1 Ga and 3 P": 4}}, "shortest_and_longest_bonds_ang": {"Ga–P": [2.27, 2.62], "Ga–Ga": [2.42, 2.42]}, "least_and_greatest_bond_angle_deg": [99, 133]}, "at_the_core": {"ang_from_the_core's_middle": 2.2, "side": "the extra half-plane's (compressed)", "clean_site's_Voronoi_volume_percent_over_the_crystal's": 3.7, "clean_site's_neighbours": {"Ga": 1, "P": 3}, "electron's_potential_energy_at_the_clean_site_over_the_far_atoms'_eV": 1.03, "nearest_atoms": "3 P + 1 Ga at 2.32–2.66 Å", "ang_off_its_site": 0.06, "host_atoms_that_moved_over_0.3_bonds": 0, "Lowdin_charge_e": 0.31, "moment_added_to_the_cell_muB": 0.0, "charge_correction_eV": 0.27, "atoms": ["As 0.00 0.00 0.00", "P 1.55 1.72 0.00", "P 0.53 -1.19 1.93", "P 0.53 -1.19 -1.93", "Ga -2.65 -0.06 0.00", "Ga -1.23 -2.68 1.92", "Ga -1.23 -2.68 -1.92", "Ga 3.73 0.41 0.00", "P -2.97 -1.21 1.97", "P -2.97 -1.21 -1.97", "Ga 1.07 3.10 1.96", "Ga 1.07 3.10 -1.96", "Ga -0.04 0.13 3.88", "Ga -0.04 0.13 -3.88", "Ga 2.46 -2.48 1.90", "Ga 2.46 -2.48 -1.90", "P -1.22 -3.94 0.00"]}, "in_the_perfect_crystal": {"nearest_atoms": "4 P at 2.44–2.45 Å", "ang_off_its_site": 0.0, "host_atoms_that_moved_over_0.3_bonds": 0, "Lowdin_charge_e": 0.32, "moment_added_to_the_cell_muB": 1.0, "guest's_Hirshfeld_moment_muB": 0.1, "charge_correction_eV": 0.07, "atoms": ["As 0.00 0.00 0.00", "P 0.00 2.44 0.00", "P 1.15 -0.81 2.00", "P 1.15 -0.81 -2.00", "P -2.31 -0.81 0.00", "Ga -0.02 0.02 -3.89", "Ga -0.02 0.02 3.89", "Ga 1.11 -3.19 1.93", "Ga 1.11 -3.19 -1.93", "Ga -1.13 3.16 -1.96", "Ga -1.13 3.16 1.96", "Ga -2.23 -3.19 0.00", "Ga 2.27 3.16 0.00", "Ga -3.36 0.02 1.96", "Ga -3.36 0.02 -1.96", "Ga 3.38 0.02 1.93", "Ga 3.38 0.02 -1.93"]}}, "notes_on_the_results": {"doubts": ["So whatever happens over about 5 Å from a core may owe more to the cell than to a lone dislocation."]}, "run_times": ["r²SCAN relaxation of the host alone in the dipole's cell, with a search for lower electronic states, in our DFT code (560 atoms): 37 s on one H200.", "a search of a defect's sites and shapes, with the learned potential PET-MAD, 2 runs (560 to 576 atoms): 115 to 153 s each on 16 vCPUs (Intel Xeon).", "r²SCAN relaxation of the defect in the dipole's cell, with a search for lower electronic states, in our DFT code, 17 runs (560 atoms): 45 to 477 s each on one H100.", "relaxations with a learned potential, and not DFT, 9 runs (560 to 576 atoms): 3 to 6 s each on one shared H100.", "HSE06 single point of the defect in the dipole's cell, with a search for lower electronic states, in our DFT code, 2 runs (560 atoms): 102 s each on one H100.", "HSE06 single point of the host alone in the dipole's cell, with a search for lower electronic states, in our DFT code (560 atoms): 84 s on one H200.", "r²SCAN relaxation of carriers that the clean core traps, in the dipole's cell, with a search for lower electronic states, in our DFT code (560 atoms): 41 s on one H200.", "HSE06 single point of carriers that the clean core traps, in the dipole's cell, with a search for lower electronic states, in our DFT code (560 atoms): 81 s on one H100.", "r²SCAN relaxation of carriers that the clean core traps, in the dipole's cell, with a search for lower electronic states, in our DFT code (560 atoms): 63 s on one H100.", "dielectric-dependent r²SCAN hybrid single point of the defect in the dipole's cell, with a search for lower electronic states, in our DFT code (560 atoms): 131 s on one H100.", "dielectric-dependent r²SCAN hybrid single point of the host alone in the dipole's cell, with a search for lower electronic states, in our DFT code (560 atoms): 104 s on one H200.", "r²SCAN relaxation of the host alone in the perfect supercell, with a search for lower electronic states, in our DFT code (576 atoms): 35 s on one H200.", "r²SCAN relaxation of the defect in the perfect supercell, with a search for lower electronic states, in our DFT code, 13 runs (576 atoms): 47 to 135 s each on one H100.", "HSE06 single point of the defect in the perfect supercell, with a search for lower electronic states, in our DFT code, 5 runs (576 atoms): 107 to 122 s each on one H100.", "HSE06 single point of the host alone in the perfect supercell, with a search for lower electronic states, in our DFT code (576 atoms): 79 s on one H200.", "dielectric-dependent r²SCAN hybrid single point of the defect in the perfect supercell, with a search for lower electronic states, in our DFT code (576 atoms): 141 s on one H100.", "dielectric-dependent r²SCAN hybrid single point of the host alone in the perfect supercell, with a search for lower electronic states, in our DFT code (576 atoms): 112 s on one H200."]}